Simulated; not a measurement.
{"formula": "TiTa3V8", "space_group": "P3m1", "property": "Bader charges", "method": {"name": "r²SCAN, with Bader's analysis of the density", "program": "our DFT code", "known_error": "In our tests on over 100 crystals, our DFT code's and VASP's mean charges of an element differed by 0.01 e in the median, and by about 0.3 e at most, in perchlorates, where our DFT code's match a calculation with all the electrons."}, "notes": ["Sites are numbered by element in the order of the structure's list, and are given only where an element's atoms differ by 0.05 e or more.", "A Bader charge is not an oxidation state: in a salt it's usually smaller, and in an alloy it also counts how the atoms share the space.", "Our own script averages the atoms' charges, and gives any maximum of the density on a bond between two like atoms of a non-metal or metalloid to those atoms.", "Electrons between the atoms, as in an electride, count as an atom's unless the density has a maximum there.", "The values leave out spin–orbit coupling."], "values": {"mean_charges_e": {"Ti": 1.22, "Ta": 0.1, "V": -0.19}, "charges_of_unlike_sites_e": {"Ta1": 0.13, "Ta2": 0.21, "Ta3": -0.03, "V1": -0.14, "V2": -0.34, "V3": -0.21, "V4": -0.14}, "mean_basin_volumes_Å3": {"Ti": 11.1, "Ta": 18.6, "V": 13.9}}, "structure": {"cell": {"a": 5.053, "c": 8.052}, "sites": [["Ti", "1a", 0, 0, 0], ["Ta", "1a", 0, 0, 0.3751], ["Ta", "1b", "1/3", "2/3", 0.4999], ["Ta", "1b", "1/3", "2/3", 0.8751], ["V", "1c", "2/3", "1/3", 0.4372], ["V", "1c", "2/3", "1/3", 0.938], ["V", "3d", 0.4962, 0.5038, 0.187], ["V", "3d", 0.837, 0.163, 0.6878]], "relaxed_in": "r²SCAN", "starting_structure": "a calculated one from the Alexandria database"}, "ground_state": {"method": "r²SCAN", "program": "our DFT code", "energy_above_hull_meV_per_atom": 29, "magnetic_order": "none"}, "run_times": {"this_property": ["Our DFT code, r²SCAN single point with Bader charges (12 atoms, 600 k-points): 67 s on 4 vCPUs (AMD EPYC)."]}}